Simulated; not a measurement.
{"formula": "Cs3(NH3)4F3", "space_group": "I-43d", "property": "Seebeck coefficient against doping and temperature", "of": {"carriers": "holes"}, "method": {"name": "Boltzmann equation at a constant relaxation time, on HSE06's bands with spin–orbit coupling, as our own script fitted them to its levels and r²SCAN's", "program": "The DFT code and BoltzTraP2 26.3.1", "known_error": "In our only tests with gaps over 1 eV in r²SCAN, on three oxides and TiCoSb, whose gaps reach 2.2 eV, it fell short of all 14 measured coefficients, typically by a third."}, "notes": ["BoltzTraP2 interpolated the bands from 26 k-points that symmetry leaves distinct, and misses further points near the edges by about 1 meV.", "Each mass is that of one parabolic band with as many holes and the same conductivity or Seebeck coefficient.", "While one sign of carrier conducts, the coefficient depends on how the relaxation time changes with energy, and not on its length. The second set of values has scattering in proportion to the density of states, which in doped crystals missed measurements by more, nearly always falling short, and sometimes had the wrong sign.", "Doping only moves the Fermi level in the static crystal's bands, which is crude at 10²¹ per cm³. Phonon drag and polarons are left out, and whether the crystal can be so doped or so heated isn't calculated.", "The remaining notes are on the crystal's structure and ground state.", "The gap in r²SCAN is typically 20 to 30% too narrow, by our tests."], "caution": "Some of these results are doubtful; see the notes after them.", "values": {"net_doping_per_cm3": [1e+18, 1e+19, 1e+20, 1e+21], "seebeck_coefficient_microvolt_per_K": {"300 K": [760, 562, 364, 171], "600 K": [818, 620, 421, 223], "900 K": [840, 641, 442, 242]}, "seebeck_coefficient_with_scattering_by_density_of_states_microvolt_per_K": {"300 K": [706, 508, 312, 132], "600 K": [804, 606, 408, 216], "900 K": [838, 640, 441, 244]}, "conductivity_over_relaxation_time_1e18_per_ohm_m_s": {"300 K": [0.0031, 0.031, 0.3, 2.6], "600 K": [0.0017, 0.017, 0.17, 1.6], "900 K": [0.0012, 0.012, 0.12, 1.1]}, "fermi_level_below_the_valence_band_top_eV": {"300 K": [-0.17, -0.12, -0.06, 0.01], "600 K": [-0.41, -0.29, -0.17, -0.05], "900 K": [-0.65, -0.48, -0.3, -0.11]}, "conductivity_mass_in_electron_masses": {"300 K": [9.2, 9.2, 9.4, 11], "600 K": [16, 16, 16, 18], "900 K": [23, 23, 23, 25]}, "seebeck_mass_in_electron_masses": {"300 K": [7.9, 7.9, 7.8, 7.4], "600 K": [6.2, 6.2, 6.1, 5.8], "900 K": [4.9, 4.9, 4.8, 4.6]}, "highest_power_factor_over_relaxation_time_1e10_W_per_m_K2_s": {"300 K": 7.6, "600 K": 7.9, "900 K": 6.7}, "doping_at_that_power_factor_per_cm3": {"300 K": 8e+20, "600 K": 1e+21, "900 K": 1e+21}, "seebeck_coefficient_at_that_power_factor_microvolt_per_K": {"300 K": 190, "600 K": 223, "900 K": 242}, "gap_of_these_bands_eV": 6.68}, "structure": {"cell": {"a": 10.267}, "sites": [["Cs", "12a", 0.375, 0, 0.25], ["N", "16c", 0.0968, 0.0968, 0.0968], ["H", "48e", 0.0195, 0.0591, 0.1471], ["F", "12b", 0.875, 0, 0.25]], "relaxed_in": "r²SCAN", "starting_structure": "a calculated one from the Materials Project"}, "ground_state": {"method": "r²SCAN", "program": "dft", "energy_above_hull_meV_per_atom": 0, "magnetic_order": "none"}, "notes_on_the_results": {"notes": ["The holes are so heavy that they may hop rather than move in bands, which the calculation assumes.", "The bands are r²SCAN's, corrected by a fit to HSE06's own levels at 28 k-points. Near the edges the fit misses a point that is left out of it by about 1 meV, on average.", "The bands have a gap of 6.68 eV, against a gap of 5.70 eV in r²SCAN with spin–orbit coupling.", "Within 0.3 eV of their top, the valence bands have maxima at Γ (one valley, shared by 3 bands), at Γ (one valley, 0.09 eV lower), at N (6 valleys, in one spin–orbit branch, 0.24 eV lower), at N (one valley, shared by 3 bands of one spin, 0.24 eV lower) and further off at other points. Valleys with a barrier of under 15 meV between them count as one. Where the coupling parts the spins, a valley that is named for a point may lie beside it.", "The highest power factor is sought among the dopings of 10¹⁷ to 10²¹ per cm³ that give the coefficient the carriers' own sign, and leave the Fermi level within 0.5 eV of the gap. At 600 and 900 K it is still rising at one of those limits."]}, "run_times": {"this_property": ["r²SCAN+SOC single point with band energies, 4 runs (44 atoms, 3×3×3 k-mesh): from 11 s (bands at 3 k-points) to 84 s (bands at 28 k-points) on 16 vCPUs, summing to 2.4 min.", "Gaussian-process model of a hybrid's correction to the bands, 3 runs: 1 to 2 s each on 4 vCPUs (AMD EPYC), summing to 5 s.", "HSE06+SOC single point with band energies, 3 runs (44 atoms, 2×2×2 k-mesh, light settings): from 2.8 min (bands at 7 k-points) to 8.7 min (bands at 9 k-points) on 32 vCPUs (Intel Xeon), summing to 15 min.", "BoltzTraP2, band interpolation and Boltzmann transport (44 atoms, 38 bands, 26 irreducible k-points): 6 s on 4 vCPUs (AMD EPYC).", "BoltzTraP2, band interpolation and search for valleys (44 atoms, 38 bands, 26 irreducible k-points): 2 s on 4 vCPUs (AMD EPYC).", "Together these used 8.6 vCPU-hours."]}}